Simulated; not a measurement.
{"formula": "NaSn(CO3)(PO4)", "space_group": "P2_1/m", "property": "relaxed structure and formation energy", "method": {"name": "r²SCAN", "program": "dft", "known_error": "On oxides and halides in our tests, it missed measured formation enthalpies by 0.07 eV per atom and volumes by 1% on average. Its competing phases and elements may have used any of our builds. Put on one zero, their energies agreed within 0.13 meV per atom in nine of ten, but about one magnetic run in fifty ended in another state."}, "notes": ["The values with spin–orbit coupling rest on a further run, with no atom moved. All the others leave it out.", "The hull is built from a list of measured and predicted phases of these elements, in the same method. Most of those were relaxed by a learned potential and then loosely by DFT, which in a few left the potential's cell as it was.", "A label such as O1 counts that element's sites, in the structure's order.", "The gap in r²SCAN is typically 20 to 30% too narrow, by our tests."], "caution": "Some of these results are doubtful; see the notes after them.", "values": {"formation_energy_eV_per_atom": -1.967, "energy_above_hull_meV_per_atom": 33, "cohesive_energy_eV_per_atom": 5.17, "band_gap_eV": 4.2, "gap_is_direct": false, "least_direct_gap_eV": 4.26, "density_g_per_cm3": 3.32, "volume_Å3_per_atom": 13.49, "magnetic_order": "none", "formation_energy_with_spin_orbit_eV_per_atom": -1.965, "band_gap_with_spin_orbit_eV": 4.2, "least_direct_gap_with_spin_orbit_eV": 4.26, "dimensions_of_bonding": 3, "is_polar": false, "nearest_neighbours_Å": {"C–O": 1.23, "P–O": 1.52, "Sn–O": 2.0, "Na–O": 2.35}, "neighbours": {"Na": "5 O (4 at 2.35 to 2.44 and 1 at 2.75 Å) [3 more O at 3.26 to 3.27 Å]", "Sn": "6 O at 2.00 to 2.11 Å [SnO₆ octahedron, angles 64 to 105°]", "C": "3 O (1 at 1.23, 1 at 1.31 and 1 at 1.34 Å)", "P": "4 O (1 at 1.52, 2 at 1.53 and 1 at 1.54 Å)", "O1 and O3": "1 P at 1.52 to 1.54 Å and 1 Sn at 2.00 to 2.03 Å (P–O–Sn 131 to 145°)", "O2": "1 C at 1.31 Å and 1 Sn at 2.07 Å (C–O–Sn 93°)", "O4": "1 C at 1.23 Å and 2 Na at 2.36 and 2.75 Å", "O5": "1 C at 1.34 Å, 1 Sn at 2.11 Å and 1 Na at 2.35 Å", "O6": "1 P at 1.53 Å, 1 Sn at 2.05 Å (P–O–Sn 139°) and 1 Na at 2.44 Å"}, "shortest_distances_of_other_pairs_Å": {"Na–C": 2.91, "Na–P": 3.08, "Na–Na": 3.92, "Na–Sn": 3.94}, "lowest_mixture_of_other_formulas": [{"formula": "NaSn2(PO4)3", "space_group": "R-3", "share_of_atoms": 0.545, "formation_energy_eV_per_atom": -2.268, "structure_is_from": "the Materials Project"}, {"formula": "Na2C2O5", "space_group": "P-1", "share_of_atoms": 0.273, "formation_energy_eV_per_atom": -1.72, "structure_is_from": "our own calculations"}, {"formula": "CO2", "space_group": "Pa-3", "share_of_atoms": 0.091, "formation_energy_eV_per_atom": -1.365, "structure_is_from": "the Materials Project"}, {"formula": "SnO2", "space_group": "P4_2/mnm", "share_of_atoms": 0.091, "formation_energy_eV_per_atom": -1.869, "structure_is_from": "the Materials Project"}], "energy_above_that_mixture_meV_per_atom": 33}, "structure": {"cell": {"a": 5.009, "b": 6.489, "c": 9.135, "beta": 88.77}, "sites": [["Na", "2e", 0.0737, 0.25, 0.1126], ["Sn", "2e", 0.7608, 0.25, 0.6628], ["C", "2e", 0.6077, 0.25, 0.927], ["P", "2e", 0.2848, 0.25, 0.4266], ["O", "2e", 0.1277, 0.25, 0.5713], ["O", "2e", 0.4478, 0.25, 0.8153], ["O", "2e", 0.5825, 0.25, 0.4656], ["O", "2e", 0.5365, 0.25, 0.0569], ["O", "2e", 0.8658, 0.25, 0.885], ["O", "4f", 0.2177, 0.0648, 0.3295]], "relaxed_in": "r²SCAN", "before_relaxation": {"source": "a calculated one from the Materials Project", "space_group": "P2_1/m", "cell": {"a": 5.332, "b": 6.588, "c": 8.793, "beta": 91.74}, "sites": [["Na", "2e", 0.2293, 0.25, 0.0855], ["Sn", "2e", 0.7804, 0.25, 0.6678], ["C", "2e", 0.7028, 0.25, 0.9537], ["P", "2e", 0.2754, 0.25, 0.4305], ["O", "2e", 0.1276, 0.25, 0.5782], ["O", "2e", 0.5204, 0.25, 0.8461], ["O", "2e", 0.5594, 0.25, 0.4749], ["O", "2e", 0.6672, 0.25, 0.0924], ["O", "2e", 0.9323, 0.25, 0.8939], ["O", "4f", 0.2118, 0.0662, 0.3259]]}}, "notes_on_the_results": {"notes": ["DFT reaches this structure both by itself and after a learned potential has taken the relaxation's first steps. No distortion of lower symmetry was looked for, except any that an order of spins or orbitals brings, so the crystal may be unstable against one.", "The crystal's relaxation moved far from the starting structure.", "Through its 5 O, Na shares edges with 1 C and 1 P, and corners with 2 Na (Na–O–Na 157°), 3 Sn and 1 C. Through its 6 O, Sn shares an edge with 1 C, and corners with 3 Na and 4 P. Through its 3 O, C shares edges with 1 Na and 1 Sn, and a corner with 1 Na. Through its 4 O, P shares an edge with 1 Na, and corners with 4 Sn.", "The formation energy is relative to bcc Na, grey Sn, graphite, black P (measured enthalpies usually start from red P or else from white P, which lies higher) and O₂ molecules.", "No moments survive from a start with parallel spins.", "The band gap is indirect, from the zone-boundary point k = (0.5, 0.5, 0) to Γ. The least direct gap lies at Γ. Here k is in the reciprocal axes of the conventional cell."]}, "run_times": {"relaxation_and_ground_state": ["The learned potential PET-MAD, first guess at the structure, which DFT may not use (22 atoms): 18 s on 4 vCPUs (AMD EPYC).", "r²SCAN single point, 3 runs (22 atoms): from 11 s (24 k-points) to 20 s (36 k-points, spin-polarised) on 4 vCPUs (Intel Xeon), summing to 51 s.", "r²SCAN single point (22 atoms, 120 k-points): 14 s on 16 vCPUs (Intel Xeon).", "r²SCAN relaxation, 3 runs (22 atoms): from 5 s (24 k-points, 2 steps) to 13 s (36 k-points, 8 steps) on 16 vCPUs (Intel Xeon), summing to 27 s.", "r²SCAN single point with band energies, 2 runs (22 atoms, 36 k-points): 12 s (bands at 40 k-points) and 14 s (bands at 94 k-points) on 16 vCPUs (Intel Xeon).", "r²SCAN+SOC single point with band energies (22 atoms, 24 k-points, bands at 15 k-points): 16 s on 16 vCPUs (Intel Xeon).", "Together these used 27 vCPU-minutes."]}}